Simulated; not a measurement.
{"formula": "Zr3Cu3O", "space_group": "Fd-3m", "property": "electric field gradients and quadrupole couplings", "method": {"name": "r²SCAN", "program": "dft", "known_error": "In our tests on 74 crystals, 83 quadrupole couplings of various elements lay typically 10% from the measured ones, and within 25% four times in five, though small ones can be far off."}, "notes": ["The gradients are for atoms at rest. Vzz is the tensor's principal value of largest size. A coupling is the size of eQVzz/h, for the isotope's tabulated quadrupole moment Q (Stone, IAEA, INDC(NDS)-0833, 2021). A site's number counts its element's sites in the structure's order.", "The remaining notes are on the crystal's structure and ground state.", "r²SCAN binds monovalent Cu in oxides too weakly against divalent Cu and the metal, by about 0.1 eV for each Cu atom in our test against measurement. So it makes Cu₂O unstable against CuO and Cu, though the real one is stable."], "caution": "Some of these results are doubtful; see the notes after them.", "structure": {"origin_choice": 2, "cell": {"a": 11.831}, "sites": [["Zr", "48f", 0.4297, 0.125, 0.125], ["Cu", "16c", 0, 0, 0], ["Cu", "32e", 0.2055, 0.2055, 0.2055], ["O", "16d", 0.5, 0.5, 0.5]], "relaxed_in": "r²SCAN", "starting_structure": "a calculated one from the Alexandria database"}, "values": {"sites": {"Zr": {"Vzz_1e21_V_per_m2": -4.82, "asymmetry": 0.04, "isotope": "91Zr", "quadrupole_coupling_size_MHz": 20.5, "highest_NQR_line_MHz": 6.15}, "Cu1": {"Vzz_1e21_V_per_m2": -1.01, "asymmetry": 0.0, "Vzz_axis": "along ⟨111⟩", "isotope": "63Cu", "quadrupole_coupling_size_MHz": 5.36, "highest_NQR_line_MHz": 2.68}, "Cu2": {"Vzz_1e21_V_per_m2": 0.9, "asymmetry": 0.0, "Vzz_axis": "along ⟨111⟩", "isotope": "63Cu", "quadrupole_coupling_size_MHz": 4.78, "highest_NQR_line_MHz": 2.39}, "O": {"Vzz_1e21_V_per_m2": -1.81, "asymmetry": 0.0, "isotope": "17O", "quadrupole_coupling_size_MHz": 1.12, "highest_NQR_line_MHz": 0.336}}}, "ground_state": {"method": "r²SCAN", "program": "dft", "energy_above_hull_meV_per_atom": 52, "magnetic_order": "none"}, "notes_on_the_results": {"notes": ["At Cu2, a coarser mesh of k-points changes the gradient by 15%.", "By Löwdin's projections, Cu1's d orbitals hold 9.68 electrons, and dxy + dx²−y² − (dxz + dyz)/2 − dz² is −0.04, with z along the axis of Vzz; Cu2's d orbitals hold 9.68 electrons, and dxy + dx²−y² − (dxz + dyz)/2 − dz² is +0.01, with z along the axis of Vzz. These counts move charge from anions to cations, so they compare only between sites with like neighbours, and to about 0.03 electron. A positive imbalance makes Vzz more positive, but uneven p orbitals, which aren't counted, often outweigh it.", "At Zr and O, a coarser mesh of k-points may change the gradient by up to a quarter, or by 0.04 × 10²¹ V/m² where it is small."]}, "run_times": {"this_property": ["r²SCAN single point with electric field gradients (28 atoms, 6×6×6 k-mesh): 15 s on 16 vCPUs (AMD EPYC).", "r²SCAN single point with electric field gradients (28 atoms, 5×5×5 k-mesh): 24 s on 4 vCPUs (AMD EPYC).", "r²SCAN single point (28 atoms, 6×6×6 k-mesh): 19 s on 16 vCPUs (AMD EPYC).", "Together these used 11 vCPU-minutes."]}}